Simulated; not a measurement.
{"formula": "HgCdTe2", "space_group": "Pmn2_1", "property": "Raman spectrum", "method": {"name": "harmonic modes at Γ, from force constants by displacements in r²SCAN+rVV10, and Born charges and Raman tensors by perturbation theory in r²SCAN, with Placzek's formula for a powder's areas at 532 nm and 300 K, off resonance", "program": "The DFT code, with our own scripts for the modes, their symmetries and their areas", "known_error": "In our tests on 40 insulators, half of 110 measured Raman lines were met within 1.4%, and nine in ten within 7%."}, "notes": ["Strongest means of largest area. Widths aren't calculated, and a narrow line may stand taller.", "Only a few kinds of bond are examined in naming a mode's motion, so it may also stretch others.", "Polar modes are given at their transverse frequencies, with only the Raman area that is scattered within about 15 cm⁻¹ of those. Their longitudinal and oblique waves scatter at other frequencies, and are left out of the lines, the total and the shares.", "Stability away from Γ wasn't calculated.", "The values leave out spin–orbit coupling.", "The remaining notes are on the crystal's structure and ground state.", "The ground state's two gaps alone don't show whether spin–orbit coupling has inverted the bands.", "With spin–orbit coupling a gap in r²SCAN+rVV10 is usually too narrow, unless the bands are inverted, so it needn't be nearer the real one than the gap without."], "caution": "Some of these results are doubtful; see the notes after them.", "values": {"lines_allowed_by_symmetry": 21, "strongest_line_cm-1": null, "strongest_line_percent_of_area": null, "strongest_line_efficiency_1e-9_per_cm_per_sr": null, "total_efficiency_1e-9_per_cm_per_sr": null, "lines": [{"frequency_cm-1": 13, "symmetry": "A2", "area_percent_of_strongest": null, "kinetic_energy_and_motion": "Hg 76%, Te 24%"}, {"frequency_cm-1": 19, "symmetry": "A1", "area_percent_of_strongest": null, "kinetic_energy_and_motion": "Hg 46%, Te 35%, Cd 19%"}, {"frequency_cm-1": 20, "symmetry": "B1", "area_percent_of_strongest": null, "kinetic_energy_and_motion": "Te 39%, Hg 32%, Cd 29%"}, {"frequency_cm-1": 27, "symmetry": "A2", "area_percent_of_strongest": null, "kinetic_energy_and_motion": "Cd 56%, Te 44%"}, {"frequency_cm-1": 31, "symmetry": "B2", "area_percent_of_strongest": null, "kinetic_energy_and_motion": "Hg 52%, Cd 25%, Te 23%"}, {"frequency_cm-1": 35, "symmetry": "A1", "area_percent_of_strongest": null, "kinetic_energy_and_motion": "Hg 35%, Te 33%, Cd 32%"}, {"frequency_cm-1": 84, "symmetry": "A1", "area_percent_of_strongest": null, "kinetic_energy_and_motion": "Hg 38%, Te 32%, Cd 30%"}, {"frequency_cm-1": 88, "symmetry": "B2", "area_percent_of_strongest": null, "kinetic_energy_and_motion": "Hg 71%, Cd 16%"}, {"frequency_cm-1": 103, "symmetry": "B2", "area_percent_of_strongest": null, "kinetic_energy_and_motion": "Cd 45%, Te 28%, Hg 27%"}, {"frequency_cm-1": 116, "symmetry": "B1", "area_percent_of_strongest": null, "kinetic_energy_and_motion": "Te 66%, Hg 33%; stretches Hg–Te"}, {"frequency_cm-1": 117, "symmetry": "A1", "area_percent_of_strongest": null, "kinetic_energy_and_motion": "Te 67%, Hg 27%; stretches Hg–Te"}, {"frequency_cm-1": 123, "symmetry": "A1", "area_percent_of_strongest": null, "kinetic_energy_and_motion": "Te 75%, Hg 17%; stretches Hg–Te"}, {"frequency_cm-1": 124, "symmetry": "A2", "area_percent_of_strongest": null, "kinetic_energy_and_motion": "Te 73%, Hg 24%; stretches Hg–Te"}, {"frequency_cm-1": 124, "symmetry": "B2", "area_percent_of_strongest": null, "kinetic_energy_and_motion": "Te 92%; stretches Hg–Te"}, {"frequency_cm-1": 131, "symmetry": "B2", "area_percent_of_strongest": null, "kinetic_energy_and_motion": "Te 54%, Cd 41%; stretches Cd–Te"}, {"frequency_cm-1": 142, "symmetry": "B2", "area_percent_of_strongest": null, "kinetic_energy_and_motion": "Te 79%; stretches Hg–Te and Cd–Te"}, {"frequency_cm-1": 142, "symmetry": "A1", "area_percent_of_strongest": null, "kinetic_energy_and_motion": "Te 53%, Cd 47%; stretches Cd–Te"}, {"frequency_cm-1": 145, "symmetry": "B1", "area_percent_of_strongest": null, "kinetic_energy_and_motion": "Te 51%, Cd 49%; stretches Cd–Te"}, {"frequency_cm-1": 146, "symmetry": "A2", "area_percent_of_strongest": null, "kinetic_energy_and_motion": "Te 59%, Cd 41%; stretches Cd–Te"}, {"frequency_cm-1": 147, "symmetry": "A1", "area_percent_of_strongest": null, "kinetic_energy_and_motion": "Te 59%, Cd 40%; stretches Cd–Te"}, {"frequency_cm-1": 153, "symmetry": "B2", "area_percent_of_strongest": null, "kinetic_energy_and_motion": "Te 67%, Cd 32%; stretches Cd–Te"}], "optical_modes_by_where_symmetry_allows_them": {"Raman": "4A2", "Raman and infrared": "7A1 + 3B1 + 7B2"}, "mean_electronic_permittivity": 10.09}, "structure": {"cell": {"a": 4.604, "b": 7.965, "c": 7.568}, "sites": [["Hg", "2a", 0, 0.0829, 0], ["Cd", "2a", 0, 0.4177, 0.4997], ["Te", "2a", 0, 0.0841, 0.3739], ["Te", "2a", 0, 0.4173, 0.8729]], "relaxed_in": "r²SCAN+rVV10", "starting_structure": "a calculated one from the Alexandria database"}, "ground_state": {"method": "r²SCAN+rVV10", "program": "dft", "energy_above_hull_meV_per_atom": 9, "magnetic_order": "none"}, "notes_on_the_results": {"notes": ["In r²SCAN+rVV10 the least direct gap is only 0.31 eV, under our limit of 0.7 eV, below which a response of third order depends strongly on the gap, and may not be converged. So the lines' areas are unsettled, and nothing that rests on them counts as a value.", "Its lines under 50 cm⁻¹ aren't counted among the strongest, in the shares or in the efficiencies. They lie close to the laser's own line, and their areas go nearly as the inverse square of an unsure frequency. As calculated, and in percent of the strongest line above 50 cm⁻¹, those areas are 172 at 13, 86 at 19, 55 at 20, 316 at 27, 2 at 31 and 454 at 35 cm⁻¹.", "By the unsettled areas, the line of largest area above 50 cm⁻¹, at 84 cm⁻¹ and of symmetry A1, has an efficiency of 648 × 10⁻⁹ per cm and steradian, and 27% of the area of all the transverse lines above 50 cm⁻¹. Together, they have 2360 × 10⁻⁹ per cm and steradian.", "In the vibration at 84 cm⁻¹, with the largest move of an atom taken as 0.1 Å, the first-order changes of length include −0.01 to +0.04 Å for Cd–Te (2.82 Å long) and −0.07 to +0.06 Å for Hg–Te (2.82 to 2.83 Å long).", "For the three strongest lines above 50 cm⁻¹ by the unsettled areas, the sites with at least 15% of the kinetic energy are: Hg (38%), Cd (30%) and Te1 (29%) in the A1 line at 84 cm⁻¹; Te2 (75%) and Hg (17%) in the A1 line at 123 cm⁻¹; Te1 (66%) and Hg (27%) in the A1 line at 117 cm⁻¹. An element's sites are numbered in the structure's order.", "With a least direct gap of only 0.31 eV in r²SCAN+rVV10, the Raman strengths are rough, and in our test a gap of 1.2 eV gave ZnO the wrong strongest line. They grow fast as a gap narrows, so any error in the gap shows in them, and a laser of 2.33 eV that is near the real gap, or above it, gives other strengths, by resonance.", "The lowest frequency is too near zero to tell whether the crystal would distort, since for such a vibration a real one under 20 cm⁻¹ can't be told from an imaginary one.", "The remaining notes are on the crystal's structure and ground state.", "In r²SCAN+rVV10, a gap as narrow as this crystal's is often half the real one, or less."]}, "run_times": {"this_property": ["r²SCAN+rVV10 finite-difference Γ-point phonons with their ground state (8 atoms, 144 k-points): 94 s on 16 vCPUs (AMD EPYC).", "r²SCAN DFPT permittivity and Born charges with their ground state (8 atoms, 144 k-points, further k-points of its own for the field's response): 83 s on 16 vCPUs (AMD EPYC).", "r²SCAN DFPT Raman tensors and χ⁽²⁾ with their ground state (8 atoms, 45 k-points, 396-point k-mesh for the density and further k-points of its own for the field's response): 28 min on 16 vCPUs (AMD EPYC).", "Together these used 8.3 vCPU-hours."]}}